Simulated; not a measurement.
{"formula": "Sr2NiPdO5", "space_group": "Cmc2_1", "property": "magnetic ordering temperature, exchange couplings and magnons", "method": {"name": "r²SCAN+U (U = 2.4 eV on Ni) fit to collinear orders' energies, with a classical Monte Carlo", "program": "The DFT code and UppASD 6.0.2", "known_error": "On oxides and fluorides with a U it was mostly too low, and came within a quarter of the measured ordering temperature for 7 of 9 in our first test but only 1 of 11 in a second, where it gave 0.1 to 2 times the measured one, and it was far too high for a ferromagnetic iodide."}, "notes": ["These values belong to the calculated collinear order, which may well not be the real one, and another order would have others.", "The couplings are from the energies of collinear orders, with the relaxed crystal held. 17 runs were made, in cells of up to 54 atoms. The k-meshes have 96 to 240 points.", "The model leaves out anisotropy, which can hold a collinear order against a small gain.", "The Curie–Weiss temperature is much rougher than an ordering temperature, and can have the wrong sign where couplings compete.", "A coupling's neighbours are the number of such pairs that an atom of its first site has, on average.", "With the same couplings, quantum spins S would have mean-field and Curie–Weiss temperatures (S + 1)/S times as large as these classical ones.", "With a U the couplings and magnons may still be too strong. Classical spins order too low, which can hide that in the temperature.", "The remaining notes are on the crystal's structure and ground state.", "In our tests on oxides of divalent Mn or Ni, the gap in r²SCAN with a U was mostly too narrow, by up to 1.8 eV.", "r²SCAN+U can choose the wrong magnetic order, or give one to a crystal that really has none."], "values": {"neel_temperature_K": null, "mean_field_temperature_K": 58, "curie_weiss_temperature_K": -63, "model_keeps_the_order": false, "magnon_bandwidth_meV": null, "mean_spins_with_what_they_induce_μB": {"Ni": 2.0}, "chief_couplings": [{"pair": "Ni–Ni", "distance_Å": 3.25, "neighbours": 2, "spins": "opposed", "J_meV": -8.2}, {"pair": "Ni–Ni", "distance_Å": 5.5, "neighbours": 2, "spins": "parallel", "J_meV": 0.0}, {"pair": "Ni–Ni", "distance_Å": 6.39, "neighbours": 4, "spins": "opposed", "J_meV": -0.04}, {"pair": "Ni–Ni", "distance_Å": 6.5, "neighbours": 2, "spins": "parallel", "J_meV": -0.8}, {"pair": "Ni–Ni", "distance_Å": 7.08, "neighbours": 4, "spins": "half opposed", "J_meV": 0.44}]}, "structure": {"cell": {"a": 3.249, "b": 13.791, "c": 10.681}, "sites": [["Sr", "4a", 0, 0.0905, 0], ["Sr", "4a", 0, 0.1349, 0.3591], ["Ni", "4a", 0, 0.4519, 0.2134], ["Pd", "4a", 0, 0.2186, 0.6349], ["O", "4a", 0, 0.0733, 0.6068], ["O", "4a", 0, 0.2697, 0.0152], ["O", "4a", 0, 0.3045, 0.2504], ["O", "4a", 0, 0.3644, 0.6715], ["O", "4a", 0, 0.4997, 0.3775]], "relaxed_in": "r²SCAN+U (U = 2.4 eV on Ni)", "starting_structure": "a calculated one from the Alexandria database"}, "ground_state": {"method": "r²SCAN+U", "program": "dft", "energy_above_hull_meV_per_atom": 104, "magnetic_order": "antiferromagnetic"}, "notes_on_the_results": {"notes": ["They are fitted to E = −Σ J e·e over pairs of unit vectors, so a positive J favours parallel spins. There are 5 couplings, out to 7.1 Å, which take in those of longer bonds. The fit misses the energies by 0.00 meV per spin, where those energies span 17 meV per spin.", "All of one atom's couplings add up to: Ni +15.0 meV. In such a sum each counts as positive where it favours this order. In the model, parallel spins lie 16 meV per spin above this order, with the structure held.", "Cooling periodic samples in UppASD finds nothing that counts as another order, but minimising the model's energy in our own scripts finds a coplanar state, such as a spiral, 0.02 meV per spin below this order. That gain is 0.2% of that state's energy. In that state the Ni–Ni pairs at 7.08 Å that are opposed in this order have a mean cosine of +0.04, and the Ni–Ni pairs at 7.08 Å that are parallel in this order have a mean cosine of +0.04.", "In a classical Monte Carlo (UppASD) a sample that wasn't shaped for the lower state orders at 5.9 K, against 58 K in mean field. Since that state isn't the collinear order that was calculated, only the mean-field figure, which is nearly the same for both, is given as a value. Many other orders have almost the same energy, and the order in which the simulated sample began may only be frozen in, so the Monte Carlo's figure is an upper bound."]}, "run_times": {"this_property": ["r²SCAN+U single point, 17 runs (spin-polarised): from 22 s (18 atoms, 240 k-points) to 9.7 min (54 atoms, 96 k-points) on 16 vCPUs (Intel Xeon), summing to 75 min.", "UppASD, classical Heisenberg Monte Carlo temperature scan with the model's ground state (4 spins and 28 couplings per cell, supercells of some thousands of spins): 38 s on 16 vCPUs (Intel Xeon).", "Together these used 20 vCPU-hours."]}}